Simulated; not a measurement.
{"formula": "Ba6YCu3O11", "space_group": "Cm", "property": "refractive index and optical absorption", "method": {"name": "r²SCAN by independent particles, moved to HSE06's gap, without excitons, local fields, phonons or spin–orbit coupling", "program": "dft"}, "notes": ["HSE06 can hold up moments and open a false gap in a compound of more than divalent copper that is really a metal.", "The remaining notes are on the crystal's structure and ground state.", "r²SCAN can choose the wrong magnetic order, or give one to a crystal that really has none."], "caution": "Some of these results are doubtful; see the notes after them.", "values": {"refractive_index_at_589_nm": null, "onset_of_direct_absorption_at_1_per_μm_eV": null}, "structure": {"cell": {"a": 22.136, "b": 4.038, "c": 8.074, "beta": 100.5}, "sites": [["Ba", "2a", 0, 0, 0], ["Ba", "2a", 0.0003, 0, 0.4938], ["Ba", "2a", 0.1802, 0, 0.087], ["Ba", "2a", 0.1797, 0, 0.5863], ["Ba", "2a", 0.8083, 0, 0.4003], ["Ba", "2a", 0.8084, 0, 0.9014], ["Y", "2a", 0.401, 0, 0.697], ["Cu", "2a", 0.3906, 0, 0.192], ["Cu", "2a", 0.5971, 0, 0.295], ["Cu", "2a", 0.5974, 0, 0.7957], ["O", "2a", 0.3002, 0, 0.1468], ["O", "2a", 0.2976, 0, 0.6456], ["O", "2a", 0.3989, 0, 0.4187], ["O", "2a", 0.3989, 0, 0.9736], ["O", "2a", 0.5132, 0, 0.2531], ["O", "2a", 0.5141, 0, 0.754], ["O", "2a", 0.5966, 0, 0.0457], ["O", "2a", 0.5962, 0, 0.5441], ["O", "2a", 0.684, 0, 0.8402], ["O", "2a", 0.6842, 0, 0.3372], ["O", "2a", 0.92, 0, 0.7071]], "relaxed_in": "r²SCAN", "starting_structure": "a calculated one from the Alexandria database"}, "ground_state": {"method": "r²SCAN", "program": "dft", "energy_above_hull_meV_per_atom": 47, "magnetic_order": "antiferromagnetic"}, "notes_on_the_results": {"notes": ["The DFT code lacked the memory to interpolate this spectrum, and summed it over its coarse mesh of k-points alone, so its values can be far off.", "The DFT code lacked the memory to interpolate between k-points, and summed over this coarse mesh's own, so these values can be far off. So none of the figures in these notes is given as a value.", "Optical spectrum by independent particles, in the DFT code with r²SCAN, without excitons, local fields, phonons or spin–orbit coupling. Every transition is moved up by 1.23 eV, which makes the least direct gap 1.44 eV, as in HSE06. That is also its band gap. The calculated cell, of 42 atoms, is nearly 4 copies of a smaller one, whose bands it folds together, so the least direct gap here may be an indirect gap of that smaller cell.", "The transition across r²SCAN's least direct gap is allowed: its Kane energy 2|p|²/m is 1.52 eV, as a mean over polarisations.", "Averaged over polarisations, absorption reaches 1 per μm (10⁴ cm⁻¹) at 1.44 eV, which is at the band gap of 1.44 eV, and 10 per μm at 1.44 eV. At 589 nm (2.10 eV) it is 46 per μm.", "Some polarisation reaches 1 per μm at 1.44 eV, and each has done so by 1.56 eV. But they don't all reach it at once until 2.46 eV, so no spread is given.", "Up to 8 eV, the mean ε₂, smoothed by 0.1 eV, has peaks of 1.6 at 3.2 eV, 2.1 at 4.9 eV and 2.3 at 5.6 eV.", "With the ions held, the mean permittivity is 13.23 in the static limit, for a long-wave index of 3.64 and a birefringence of 3.568. At 589 nm the mean refractive index is 0.31 (0.31 along c, 2.00 along b and 2.49 perpendicular to the bc plane), with a birefringence of 2.175. That photon's energy lies above the direct gap, so the index there is the real part of a complex one, and can change fast with the wavelength. The mean index rises by 0.3282 from 656 to 486 nm, for an Abbe number of -2.1, which doesn't count, since the crystal absorbs at or near those wavelengths.", "Sunlight (AM1.5G) offers 31.3 mA/cm² above the band gap of 1.44 eV, of which a film 500 nm thick on a mirror, with no reflection at its front, absorbs 31.3. With only the radiative loss of a perfect absorber with that gap, the film's efficiency would be 32.9%.", "The shift exceeds the gap that it corrects, so the strength of the absorption near the edge is uncertain. In a magnet one shift for all transitions is crude, and those within an ion's own shell, which colour many such crystals, are missing.", "HSE06's run for the gap ends with other moments than the ground state's: the moment on one Cu goes from 0.14 to 0.52 μB.", "The remaining notes are on the crystal's structure and ground state.", "Without a U, the gap in r²SCAN of a compound with moments on an open d shell can be several times too narrow."], "on_the_method": {"known_error": "Our tests don't cover a spectrum that fails its checks."}}, "run_times": {"this_property": ["HSE06 single point with band energies (42 atoms, 12 k-points, bands at 11 k-points, spin-polarised): 7.7 min on 32 vCPUs (AMD EPYC).", "r²SCAN single point with independent-particle optics, 2 runs (42 atoms, 144 k-points, spin-polarised): 20 min (1 k-point for the optics, 119 empty bands) and 75 min (213 empty bands) on 16 vCPUs (AMD EPYC).", "Together these used 29 vCPU-hours."]}}